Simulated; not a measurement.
{"material": "amorphous SiO₂/largely crystalline HfO₂ with an oxide layer of 75% Lu and 25% V", "family": "dipole layers between amorphous silica and largely crystalline hafnia", "design": {"dopant": "Lu", "codopant": "V", "share": 25}, "added_cations_1e14_per_cm2": {"Lu": 5.44, "V": 1.81}, "method": "Learned potentials made this structure. NEP89 quenched the two films, and PET-MAD relaxed them, and then, with every mass set to 25 u, melted the middle of the stack at 5000 K, held it at 3200 K for 4.5 ps, cooled it to 1400 K in 9 ps and then to 100 K, and relaxed it. r²SCAN at 500 eV (PAW, Γ point, dipole correction) then relaxed it for up to 12 steps, towards 0.12 eV/Å. Atoms tagged 0 stayed where the potentials put them, and those tagged 2 moved as one body. The undoped stacks' and crystalline oxides' values were calculated beforehand in the DFT code, with the same PAW files. A threshold shift is the vacuum step of a blank, which is the same stack with a layer of HfO₂, less this stack's.", "check_against_measurements": "This method missed its check: for six elements, differences between mean shifts were 0.32 V off, where 0.25 was allowed and predicting no change gives 0.44. That supports a large change's direction, and not its size. The other quantities are unchecked. No measured shift was compared for Lu. No measured shift was compared for V.", "limits": "There is no silicon channel, gate metal or fixed charge, and the layer was put at the interface by hand. The potentials have no explicit long-range electrostatics. PET-MAD's energies favour large dipoles more than r²SCAN's do, so it probably exaggerates differences between layers. The slab's free faces can set its gap. The melt's height is fixed by an assumed volume for each oxide, which the added thickness mostly repeats.", "note": "This is one small glass. Its step scatters from glass to glass by 0.6 to 1.2 V, depending on the layer, so only the mean of many is a prediction. A state's shares are as the DFT code divides it among the atoms, and another division would give other shares.", "zero_of_the_shifts": "The blank only adds HfO₂ to HfO₂, which should shift nothing, yet its vacuum step lies 0.26 ± 0.05 V from that of the stack with no layer, for an unknown cause. So the zero of these shifts is unsure by about that much, and those from the blank were mostly more negative than the measured ones. This layer's mean shift is negative from the blank and positive from the stack with no layer, so the calculation doesn't show which way it moves a threshold.", "threshold_shift_of_all_cells_V": {"mean": -0.107, "standard_error": 0.081, "cells": 127, "mean_from_the_stack_with_no_layer": 0.166}, "r2SCAN": {"vacuum_step_hafnia_less_silica_eV": -0.86, "slab_gap_eV": 2.303, "highest_filled_state_shares": {"O": 0.95, "Si": 0.0, "Hf": 0.05, "V": 0.0, "Lu": 0.0}, "lowest_empty_state_shares": {"O": 0.26, "Si": 0.01, "Hf": 0.01, "V": 0.71, "Lu": 0.01}, "threshold_shift_V": 0.092, "largest_force_left_eV_per_angstrom": 0.117, "dopants": {"Lu": {"effective_coordination_number": 5.39, "oxygen_bond_angstrom": 2.232, "share_of_its_oxygens_on_Si": 0.41, "share_of_its_oxygens_on_Hf": 0.44}, "V": {"effective_coordination_number": 3.75, "oxygen_bond_angstrom": 1.71, "share_of_its_oxygens_on_Si": 0.25, "share_of_its_oxygens_on_Hf": 0.25}}, "Si_O_Si_bridges": 44, "oxygens_on_one_Si": 9, "O_O_bonds": 0}, "structure_from_the_learned_potentials": {"cell_angstrom": [10.5, 10.5, 29.0], "elements": "O Si Si O O Si Si O O Si O O O O O O Si Si O O O O O Si O O O O O Si O O Si Si Si O O O O O Si O Si O O Si O Si O O O O O O Si Si Si O Si O Si O O O O O Si Si Si O O O O O Hf O O O O O Hf O Hf O Hf O O O O Hf O O O O O Hf O Hf Hf O Hf O O Hf Hf O O O O Hf O O Hf O O Hf Hf O Hf Hf O Hf Hf O O O Hf O O O O Hf O Hf O O Hf Hf O O O O O O O V O O Lu O O O O O O Lu O Lu O Lu O V O Lu Lu O", "tags": "1000100101101101111100110000111110100111001011001001100111001011001001112222122121212212112222211222212112121122122112121111112121122112221111111111111111111111111111", "positions_angstrom": [[1.365, 3.031, 10.848], [0.858, 0.258, 6.45], [0.683, 7.931, 6.103], [0.767, 7.976, 7.733], [3.046, 7.234, 15.13], [5.648, 7.048, 6.357], [1.409, 3.101, 6.516], [1.762, 2.584, 13.502], [6.904, 7.275, 5.305], [4.033, 1.078, 11.396], [0.092, 8.926, 11.968], [8.52, 2.298, 7.978], [4.341, 2.364, 12.31], [7.912, 5.39, 14.567], [2.857, 6.079, 7.822], [2.384, 8.118, 12.387], [2.291, 6.557, 11.945], [3.293, 5.919, 16.079], [8.664, 7.489, 11.282], [1.897, 9.205, 10.087], [10.346, 3.455, 6.257], [1.143, 9.414, 5.569], [3.133, 10.392, 12.098], [9.323, 8.979, 10.985], [4.306, 6.373, 5.701], [8.108, 4.556, 6.756], [7.948, 8.412, 7.39], [8.141, 2.042, 5.505], [8.097, 10.064, 11.244], [7.638, 2.584, 9.266], [9.9, 2.741, 12.688], [1.989, 6.346, 10.353], [5.097, 6.723, 11.364], [8.178, 8.204, 5.769], [6.716, 10.47, 10.484], [1.36, 10.481, 7.973], [1.685, 6.778, 5.575], [3.357, 1.598, 9.969], [6.412, 9.304, 9.398], [1.417, 5.545, 12.81], [8.206, 0.493, 6.058], [6.148, 6.028, 7.505], [8.585, 3.306, 11.959], [6.993, 0.261, 7.153], [0.868, 0.651, 11.776], [1.637, 9.606, 11.685], [1.627, 2.932, 8.103], [8.802, 3.104, 6.582], [9.879, 9.241, 9.48], [5.395, 8.51, 7.086], [6.852, 3.969, 9.008], [8.674, 2.765, 10.468], [4.491, 6.662, 9.843], [9.749, 0.4, 6.573], [2.838, 5.842, 6.228], [2.4, 2.888, 9.579], [8.023, 6.094, 10.806], [6.49, 5.898, 11.254], [6.639, 9.308, 7.822], [1.596, 1.596, 5.882], [0.873, 2.19, 12.187], [2.412, 4.269, 5.943], [5.271, 8.055, 12.177], [6.723, 1.348, 9.64], [9.667, 7.594, 5.579], [8.064, 9.692, 5.064], [3.182, 5.82, 9.368], [0.899, 9.18, 8.824], [7.376, 5.182, 8.074], [8.273, 5.975, 9.197], [7.268, 2.854, 12.774], [3.349, 4.216, 9.599], [4.537, 6.715, 22.125], [4.207, 8.465, 23.936], [3.058, 10.215, 23.51], [7.016, 4.965, 23.89], [0.585, 3.363, 18.154], [9.46, 8.468, 23.933], [7.059, 10.219, 21.93], [3.265, 3.419, 18.362], [0.395, 1.466, 22.403], [2.912, 6.231, 17.655], [5.652, 4.965, 22.411], [5.469, 0.042, 17.709], [3.062, 3.215, 23.507], [1.764, 4.971, 23.886], [4.843, 5.496, 16.256], [7.064, 6.709, 21.928], [0.184, 6.619, 18.328], [4.964, 10.055, 19.588], [4.535, 3.215, 22.117], [4.533, 10.218, 22.125], [9.786, 6.719, 22.12], [1.762, 1.466, 23.876], [9.459, 4.971, 23.936], [4.255, 1.838, 17.628], [5.825, 8.424, 20.302], [8.315, 6.716, 23.513], [5.65, 1.468, 22.415], [9.457, 1.461, 23.931], [8.313, 3.216, 23.518], [10.332, 4.393, 14.983], [1.809, 3.219, 21.924], [1.874, 3.419, 19.8], [4.594, 5.09, 18.491], [7.065, 3.216, 21.932], [3.189, 8.732, 19.499], [9.785, 3.22, 22.128], [8.532, 10.48, 17.549], [1.718, 10.158, 19.821], [9.779, 10.216, 22.115], [7.018, 8.465, 23.882], [9.824, 1.444, 18.077], [1.809, 10.213, 21.923], [1.814, 6.715, 21.923], [6.892, 3.191, 19.803], [9.731, 4.89, 18.632], [4.204, 1.47, 23.936], [7.117, 6.814, 19.842], [3.061, 6.714, 23.511], [0.604, 4.949, 20.264], [8.562, 3.738, 15.534], [1.885, 6.863, 19.56], [8.218, 5.053, 19.886], [3.02, 1.714, 16.222], [9.865, 2.123, 16.219], [0.4, 4.97, 22.409], [3.104, 5.28, 19.965], [1.766, 8.468, 23.88], [0.823, 1.586, 20.201], [1.0, 8.498, 16.76], [8.313, 10.215, 23.512], [7.015, 1.47, 23.891], [9.602, 8.628, 17.778], [0.718, 8.432, 20.293], [4.206, 4.961, 23.93], [0.399, 8.469, 22.405], [5.647, 8.467, 22.411], [8.526, 7.978, 19.27], [5.752, 3.313, 18.092], [5.736, 4.917, 20.251], [8.612, 2.589, 19.104], [5.068, 3.23, 14.6], [5.768, 8.42, 15.271], [5.811, 1.417, 20.233], [1.547, 8.298, 15.202], [5.437, 0.222, 11.402], [2.594, 4.649, 15.348], [6.745, 6.65, 16.023], [7.271, 2.003, 15.32], [5.566, 0.464, 14.229], [2.231, 9.692, 14.598], [8.802, 4.966, 11.777], [3.864, 5.874, 12.194], [6.083, 6.531, 18.173], [1.339, 2.907, 15.683], [8.373, 4.784, 17.145], [6.903, 10.037, 16.11], [0.411, 10.272, 18.344], [4.317, 9.072, 13.754], [8.25, 8.19, 16.389], [6.109, 2.091, 14.02], [0.185, 7.69, 14.409], [3.364, 3.978, 13.348], [9.921, 5.922, 13.639], [3.339, 0.838, 19.196]]}, "structure_after_r2SCAN": {"cell_angstrom": [10.5, 10.5, 29.0], "elements": "O Si Si O O Si Si O O Si O O O O O O Si Si O O O O O Si O O O O O Si O O Si Si Si O O O O O Si O Si O O Si O Si O O O O O O Si Si Si O Si O Si O O O O O Si Si Si O O O O O Hf O O O O O Hf O Hf O Hf O O O O Hf O O O O O Hf O Hf Hf O Hf O O Hf Hf O O O O Hf O O Hf O O Hf Hf O Hf Hf O Hf Hf O O O Hf O O O O Hf O Hf O O Hf Hf O O O O O O O V O O Lu O O O O O O Lu O Lu O Lu O V O Lu Lu O", "tags": "1000100101101101111100110000111110100111001011001001100111001011001001112222122121212212112222211222212112121122122112121111112121122112221111111111111111111111111111", "positions_angstrom": [[1.363, 3.096, 10.85], [0.858, 0.258, 6.45], [0.683, 7.931, 6.103], [0.767, 7.976, 7.733], [3.039, 7.606, 15.036], [5.648, 7.048, 6.357], [1.409, 3.101, 6.516], [1.722, 2.763, 13.518], [6.904, 7.275, 5.305], [4.051, 1.192, 11.373], [0.08, 9.024, 11.957], [8.52, 2.298, 7.978], [4.328, 2.501, 12.268], [7.841, 5.706, 14.452], [2.857, 6.079, 7.822], [2.374, 8.241, 12.363], [2.27, 6.69, 11.907], [3.271, 6.28, 15.98], [8.712, 7.508, 11.292], [1.877, 9.275, 10.093], [10.346, 3.455, 6.257], [1.143, 9.414, 5.569], [3.155, 10.497, 12.039], [9.324, 9.025, 10.97], [4.306, 6.373, 5.701], [8.108, 4.556, 6.756], [7.948, 8.412, 7.39], [8.141, 2.042, 5.505], [8.082, 10.078, 11.236], [7.644, 2.588, 9.264], [9.869, 2.784, 12.68], [1.984, 6.464, 10.314], [5.084, 6.84, 11.343], [8.178, 8.204, 5.769], [6.702, 10.496, 10.481], [1.36, 10.481, 7.973], [1.685, 6.778, 5.575], [3.379, 1.675, 9.936], [6.402, 9.319, 9.401], [1.355, 5.707, 12.748], [8.206, 0.493, 6.058], [6.148, 6.028, 7.505], [8.585, 3.358, 11.924], [6.993, 0.261, 7.153], [0.881, 0.747, 11.818], [1.636, 9.718, 11.688], [1.627, 2.932, 8.103], [8.802, 3.104, 6.582], [9.866, 9.247, 9.458], [5.395, 8.51, 7.086], [6.852, 3.969, 9.008], [8.69, 2.758, 10.456], [4.489, 6.745, 9.82], [9.749, 0.4, 6.573], [2.838, 5.842, 6.228], [2.396, 2.948, 9.579], [8.009, 6.145, 10.778], [6.477, 6.011, 11.238], [6.639, 9.308, 7.822], [1.596, 1.596, 5.882], [0.866, 2.29, 12.214], [2.412, 4.269, 5.943], [5.259, 8.171, 12.159], [6.726, 1.353, 9.606], [9.667, 7.594, 5.579], [8.064, 9.692, 5.064], [3.18, 5.885, 9.37], [0.899, 9.18, 8.824], [7.376, 5.182, 8.074], [8.262, 6.01, 9.177], [7.232, 2.989, 12.712], [3.332, 4.286, 9.622], [4.468, 7.192, 22.034], [4.138, 8.941, 23.845], [2.99, 10.692, 23.419], [6.947, 5.442, 23.798], [0.569, 3.836, 18.039], [9.391, 8.945, 23.842], [6.99, 10.695, 21.839], [3.26, 3.837, 18.341], [0.326, 1.942, 22.312], [2.859, 6.636, 17.533], [5.583, 5.441, 22.32], [5.432, 0.475, 17.643], [2.993, 3.692, 23.416], [1.695, 5.447, 23.795], [4.821, 5.869, 16.172], [6.996, 7.186, 21.837], [0.122, 7.067, 18.246], [4.922, 10.531, 19.521], [4.466, 3.692, 22.026], [4.464, 10.695, 22.034], [9.717, 7.196, 22.029], [1.694, 1.942, 23.785], [9.39, 5.447, 23.845], [4.246, 2.284, 17.556], [5.759, 8.886, 20.211], [8.246, 7.192, 23.422], [5.581, 1.944, 22.323], [9.388, 1.938, 23.84], [8.244, 3.693, 23.427], [10.234, 4.66, 14.826], [1.74, 3.696, 21.832], [1.812, 3.89, 19.711], [4.544, 5.535, 18.405], [6.996, 3.693, 21.84], [3.12, 9.158, 19.412], [9.716, 3.696, 22.036], [8.466, 10.901, 17.578], [1.675, 10.618, 19.731], [9.71, 10.692, 22.024], [6.949, 8.942, 23.79], [9.754, 1.857, 18.073], [1.74, 10.689, 21.832], [1.745, 7.192, 21.832], [6.844, 3.68, 19.721], [9.67, 5.332, 18.556], [4.135, 1.947, 23.844], [7.046, 7.289, 19.758], [2.992, 7.191, 23.42], [0.522, 5.393, 20.18], [8.477, 4.086, 15.472], [1.837, 7.344, 19.457], [8.14, 5.526, 19.779], [2.985, 2.156, 16.18], [9.773, 2.517, 16.217], [0.331, 5.446, 22.318], [3.025, 5.751, 19.868], [1.697, 8.944, 23.789], [0.731, 2.045, 20.09], [0.963, 8.909, 16.66], [8.244, 10.691, 23.421], [6.947, 1.946, 23.8], [9.586, 9.062, 17.742], [0.646, 8.902, 20.186], [4.137, 5.438, 23.839], [0.33, 8.946, 22.314], [5.579, 8.943, 22.32], [8.482, 8.42, 19.219], [5.739, 3.781, 17.994], [5.659, 5.385, 20.166], [8.582, 3.098, 19.045], [5.047, 3.53, 14.532], [5.778, 8.744, 15.207], [5.749, 1.904, 20.14], [1.471, 8.603, 15.108], [5.458, 0.333, 11.416], [2.553, 5.009, 15.272], [6.771, 7.001, 15.968], [7.224, 2.279, 15.278], [5.475, 0.737, 14.222], [2.077, 9.97, 14.384], [8.784, 5.003, 11.704], [3.836, 6.008, 12.164], [6.038, 6.972, 18.08], [1.248, 3.309, 15.695], [8.353, 5.233, 17.024], [6.878, 10.396, 16.078], [0.409, 10.717, 18.222], [4.276, 9.247, 13.721], [8.235, 8.609, 16.357], [6.051, 2.33, 13.982], [0.116, 7.885, 14.4], [3.331, 4.123, 13.314], [9.84, 6.196, 13.485], [3.293, 1.27, 19.108]]}, "run_times": ["melt and quench of 2 cells with the learned potential PET-MAD, 64 runs (166 atoms): 2,154 to 5,784 s each on 4 vCPUs (AMD EPYC, Intel Xeon).", "r²SCAN relaxation, 128 runs (166 atoms): 105 to 1,331 s each on 16 vCPUs (AMD EPYC, Intel Xeon).", "HSE06 single point, 4 runs (166 atoms): 448 to 877 s each on 16 vCPUs (AMD EPYC, Intel Xeon)."]}